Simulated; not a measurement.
{"fragment": "SiHOH", "formula": "SiH2O", "face": "tetragonal MoSi₂(112)", "about": "Part of a network of reactions for the thermal atomic layer deposition of MoSi2 on itself. The slab was cut from the crystal at rev-vdW-DF2's lattice (a = 3.215, c = 7.867 Å), and is 8.3 Å thick, with its lowest 57% of atoms held and Si outermost. In rev-vdW-DF2 it had the lowest surface energy of 19 endings of 9 low-index faces that aren't polar, each in its smallest cell, at chemical potentials midway between those of the film's equilibria with its two neighbouring solids. In rev-vdW-DF2's tests of this slab with Cl, CO and an adatom, a finer k-mesh than the energies' moved an energy of adsorption by up to 0.02 eV (1.8%), a wider cell (where the site was the same) by 0.03 eV (2.3%), and more held layers by 0.09 eV (7.4%), where the percentages are of those energies' mean size. Its outer atoms shift off their symmetric places, in patterns that lie within 0.02 eV a cell of one another. The film is taken to be this form of the crystal, though it may grow in another, or be amorphous.", "method": "Plane-wave PAW DFT. rev-vdW-DF2 made the structures and vibrations, from starts that learned potentials proposed, and r²SCAN+rVV10, optB88-vdW and RPBE are single points on those structures. optB88-vdW is close kin to rev-vdW-DF2, so their agreement shows little, and RPBE has no dispersion, so it binds large fragments too weakly. A star marks what is adsorbed. Each fragment is alone in its cell on a clean face, where a film that grows is crowded and rough. Energies are electronic, with no zero-point energy unless they say so. The slab is Mo24Si60, with its lowest 48 atoms held, in a cell of 1.24 nm² by 25 Å, with a dipole correction. Its k-mesh is 2×2 shifted for structures and 3×3 for energies, which are extrapolated from a Gaussian smearing of 0.2 eV. Each energy had a search for lower electronic states. rev-vdW-DF2's also tested for a magnet, and the other methods have spin only where it found one. Free molecules and solids were relaxed in rev-vdW-DF2 too, in cells and meshes of their own, and each method has one cutoff for them and the slab. Atoms count as bonded within 1.22 times the sum of their covalent radii plus 0.1 Å, and hollows of different stacking aren't told apart. Wavenumbers are with the slab held still, so by the reduced mass the stretch of a bond to one of its atoms is too low, by up to about half where that atom is much the lighter.", "search": "The learned potential PET-MAD relaxed 40 starts, which were made by docking it at random sites. It then tried 16 changes to the lowest. Another learned potential relaxed 96 more starts. DFT relaxed 5 of the proposed structures.", "known_errors": ["Against 9 binding energies of H, O and small molecules on Ru, Rh and Ir, derived from measurements, the mean absolute error was 0.33 eV (29% of the mean size) in rev-vdW-DF2, 0.49 (43%) in r²SCAN+rVV10, 0.33 (29%) in optB88-vdW and 0.29 (25%) in RPBE. In rev-vdW-DF2, all of them were too strong. RPBE's error is mostly that of NH₃ and two alkanes, which it binds too weakly or not at all. In rev-vdW-DF2, 7 differences between them of over 0.2 eV (0.61 on average) were 25% off, and 100% had the right sign. So rev-vdW-DF2 missed our pass mark (0.2 eV and 25%, with differences under 50% off and 85% right in sign). Trends between faces are barely tested. No measured case had a halogen, a precursor or a large ligand, or was on Mo or a compound.", "A random 75 early fragments were searched again, about three times as hard and from another seed. In rev-vdW-DF2 that found a state over 0.1 eV lower (3% of a mean formation energy) in 6 of them, by at most 0.8 eV. The larger ones among them had had about 50 to 65 starts on PET-MAD, where later ones have 112."], "first_starts_that_became_something_else_on_PET-MAD": {"OH* + SiH*": 6, "SiOH* + H*": 1}, "formation_energy_eV": {"reaction": "H2O(g) + SiH4(g) → SiHOH* + 2 H2(g)", "rev-vdW-DF2": -1.34, "r²SCAN+rVV10": -1.44, "optB88-vdW": -1.32, "RPBE": -0.75, "range": "0.69 eV, 57% of their mean size (0.12 eV without RPBE)", "signs": "agree"}, "in_rev-vdW-DF2": {"bonded": "Si to 1 Mo and 1 Si", "bonds_to_the_slab_Å": {"Si3–Si(s)": [2.3], "Si3–Mo(s)": [2.59]}, "own_bonds_Å": {"O1–H2": 0.98, "O1–Si3": 1.66, "Si3–H4": 1.49}, "bader_charge_e": 0.17, "bader_charges_e": {"O1": -1.38, "H2": 0.56, "Si3": 1.63, "H4": -0.64}, "work_function_eV": {"clean": 4.58, "with_it": 4.83}, "d_band_centre_of_the_bonded_atoms_when_clean_eV": -0.28, "largest_move_of_a_slab_atom_Å": 0.24, "wavenumbers_cm-1": "61 127 186 226 314 353 542 763 815 897 2133 3590", "poses_and_their_eV_above_it_on_the_structures_mesh": [["Si to 1 Mo and 1 Si", 0.0], ["Si to 2 Si", 0.0], ["Si to 1 Mo and 1 Si", 0.04]], "structure_Å": "O1 0.00 0.00 2.26; H2 -0.77 0.36 1.78; Si3 1.01 -1.00 1.40; H4 2.04 -1.39 2.41; Mo(s) 1.55 -0.77 -1.12; Si(s) 0.09 -2.70 0.15"}, "run_times": ["a search for a fragment's poses with the learned potential PET-MAD (88 atoms): 257 s on 16 vCPUs (AMD EPYC).", "relaxations with a learned potential, and not DFT (88 atoms): 6 s on one shared H100.", "rev-vdW-DF2 relaxation of a slab, 6 runs (84 to 88 atoms): 23 to 113 s each on 16 vCPUs (AMD EPYC).", "rev-vdW-DF2 single point on a slab, with a search for lower electronic states, 4 runs (84 to 88 atoms): 16 to 325 s each on 16 vCPUs (AMD EPYC).", "r²SCAN+rVV10 single point on a slab, with a search for lower electronic states, 2 runs (84 to 88 atoms): 92 to 106 s each on 16 vCPUs (AMD EPYC).", "optB88-vdW single point on a slab, with a search for lower electronic states, 2 runs (84 to 88 atoms): 29 to 42 s each on 16 vCPUs (AMD EPYC).", "RPBE single point on a slab, with a search for lower electronic states, 2 runs (84 to 88 atoms): 34 to 41 s each on 16 vCPUs (AMD EPYC).", "rev-vdW-DF2 force constants of an adsorbate by finite differences in the DFT code (88 atoms): 296 s on 16 vCPUs (AMD EPYC)."]}